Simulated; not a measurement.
{"formula": "Pt2Al3", "space_group": "P-3m1", "property": "relaxed structure and ground state", "method": {"name": "PBEsol", "program": "VASP 6.6.1", "in_general": "The crystal is relaxed with density functional theory in VASP, a plane-wave PAW code, using PBEsol, a GGA functional, with spin. DFT starts from a learned potential's guess (PET-MAD or PET-OMat) where that lies near the starting structure, and from the starting structure too where the guess goes far. A few collinear magnetic orders are tried wherever a moment survives, and the relaxation keeps the starting symmetry unless such an order lowers it. All this is at 0 K, for perfectly ordered crystals, without zero-point energy, spin–orbit coupling, a Hubbard U or long-range dispersion forces. VASP gives the energies, forces and stresses, and our own optimiser moves the atoms and the cell, with the stress corrected for the finite cutoff."}, "values": {"volume_Å3_per_atom": 15.88, "density_g_per_cm3": 9.86, "formation_energy_eV_per_atom": -0.997, "band_gap_eV": 0.0, "magnetic_order": "none"}, "structure": {"cell": {"a": 4.205, "c": 5.184}, "sites": [["Pt", "2d", "1/3", "2/3", 0.1647], ["Al", "1a", 0, 0, 0], ["Al", "2d", "1/3", "2/3", 0.6468]], "relaxed_in": "PBEsol", "starting_structure": "a calculated one from the Materials Project", "before_relaxation": {"space_group": "P-3m1", "cell": {"a": 4.207, "c": 5.189}, "sites": [["Pt", "2d", "1/3", "2/3", 0.1661], ["Al", "1a", 0, 0, 0], ["Al", "2d", "1/3", "2/3", 0.6468]]}}, "notes_on_the_results": {"notes": ["Relaxed Pt₂Al₃: space group P-3m1, 5 atoms in the primitive cell, 15.88 Å³ per atom, 9.86 g/cm³", "Neighbours: Pt has 8 Al at 2.50 to 2.69 Å and 3 Pt at 2.97 Å. Al1 has 6 Pt at 2.57 Å and 6 Al at 3.04 Å. Al2 has 5 Pt (1 at 2.50, 3 at 2.62 and 1 at 2.69 Å) and 6 Al (3 at 2.87 and 3 at 3.04 Å).", "Formation energy: −0.997 eV per atom, from fcc Pt (space group Fm-3m) and fcc Al (space group Fm-3m).", "Magnetism: no moments. No lower state came from starting with parallel spins.", "Band gap (PBEsol): none, so it is a metal. The density of states at the Fermi level, averaged over about 0.1 eV, is 0.18 per eV per atom."]}, "run_times": {"this_calculation": ["VASP, PBEsol single point, 4 runs (5 atoms): from 11 s (72 k-points, spin-polarised, light settings) to 20 s (800 k-points) on 16 vCPUs, summing to 66 s.", "The learned potential PET-OMat, finite-difference Hessian to precondition DFT's relaxation, 2 runs (5 atoms): 11 to 12 s each on 4 vCPUs (AMD EPYC).", "VASP, PBEsol relaxation, 2 runs (5 atoms, 3 steps): 25 s (288 k-points) and 59 s (800 k-points) on 16 vCPUs.", "VASP, PBEsol single point with band energies (5 atoms, 800 k-points, bands at 208 k-points): 29 s on 16 vCPUs (Intel Xeon).", "Together these used 49 vCPU-minutes."]}}